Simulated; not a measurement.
{"formula": "Co2Se3", "space_group": "R-3c", "property": "relaxed structure and formation energy", "method": {"name": "r²SCAN", "program": "dft", "known_error": "On compounds other than oxides and halides in our tests, it missed measured formation enthalpies by 0.06 eV per atom and volumes by 1.6% on average. Its competing phases and elements may have used any of our builds. Put on one zero, their energies agreed within 0.13 meV per atom in nine of ten, but about one magnetic run in fifty ended in another state."}, "notes": ["A learned potential took the relaxation's first steps, and DFT finished it. No distortion of lower symmetry was looked for, except any that an order of spins or orbitals brings, so the crystal may be unstable against one.", "The hull is built from a list of measured and predicted phases of these elements, in the same method. Most of those were relaxed by a learned potential and then loosely by DFT, which in a few left the potential's cell as it was.", "In our tests the cohesive energies of 22 transition metals missed by 0.4 eV per atom on average, and a compound carries its elements' errors in proportion.", "The states at the Fermi level are averaged over about 0.1 eV.", "The formation energy is relative to ferromagnetic fcc Co (lower in r²SCAN than its usual form) and trigonal Se."], "structure": {"cell": {"a": 6.004, "c": 15.882}, "sites": [["Co", "12c", 0, 0, 0.151], ["Se", "18e", 0.3041, 0, 0.25]], "relaxed_in": "r²SCAN", "before_relaxation": {"source": "a calculated one, made by putting other elements into a structure from the Materials Project or the Crystallography Open Database and relaxing it with the learned potential PET-OMat", "space_group": "R-3c", "cell": {"a": 6.092, "c": 15.616}, "sites": [["Co", "12c", 0, 0, 0.1509], ["Se", "18e", 0.3066, 0, 0.25]]}}, "values": {"formation_energy_eV_per_atom": -0.294, "energy_above_hull_meV_per_atom": 44, "cohesive_energy_eV_per_atom": 3.7, "band_gap_eV": 0.0, "states_at_fermi_level_per_eV_per_atom": 0.21, "unenhanced_sommerfeld_coefficient_mJ_per_K2_per_mol_of_atoms": 0.49, "density_g_per_cm3": 7.13, "volume_Å3_per_atom": 16.53, "magnetic_order": "none", "dimensions_of_bonding": 3, "is_polar": false, "nearest_neighbours_Å": {"Co–Se": 2.35}, "neighbours": {"Co": "6 Se (3 at 2.35 and 3 at 2.41 Å) [CoSe₆ octahedron, angles 82 to 101°]", "Se": "4 Co (2 at 2.35 and 2 at 2.41 Å)"}, "shortest_distances_of_other_pairs_Å": {"Co–Co": 3.14}, "lowest_mixture_of_other_formulas": [{"formula": "Co3Se4", "space_group": "Fd-3m", "share_of_atoms": 0.7, "formation_energy_eV_per_atom": -0.339, "structure_is_from": "the Materials Project"}, {"formula": "CoSe2", "space_group": "Pnnm", "share_of_atoms": 0.3, "formation_energy_eV_per_atom": -0.335, "structure_is_from": "the Materials Project"}], "energy_above_that_mixture_meV_per_atom": 44}, "notes_on_the_results": {"notes": ["Through its 6 Se, Co shares a face with 1 Co, edges with 3 Co, and corners with 9 Co (Co–Se–Co 120 to 133°).", "Another structure of this formula, one from OQMD in space group P-31c, lies 29 meV per atom below the crystal. That structure has a formation energy of −0.323 eV per atom and 17.2 Å³ per atom, and is listed with 20 atoms in its primitive cell. On its own mesh of k-points, that structure's gap is zero in r²SCAN (a full calculation may find another magnetic order, and a gap that differs by about 1 eV).", "The relaxed crystal is itself among the listed phases, one built by analogy with a form of Co₂S₃.", "No lower state came from starting with parallel or opposed spins.", "It has no gap, as the valence and conduction bands overlap, by at least 0.44 eV."]}, "run_times": {"relaxation_and_ground_state": ["The learned potential PET-OMat, first guess at the structure, which DFT may not use (10 atoms): 7 s on 4 vCPUs (AMD EPYC).", "r²SCAN single point, 11 runs (10 atoms): from 10 s (6×6×6 k-mesh, light settings) to 57 s (6×6×6 k-mesh, spin-polarised, light settings) on 4 vCPUs (AMD EPYC), summing to 5.2 min.", "r²SCAN single point, 4 runs (spin-polarised, light settings): from 11 s (10 atoms, 6×6×6 k-mesh) to 21 s (20 atoms, 108 k-points) on 16 vCPUs (AMD EPYC), summing to 62 s.", "r²SCAN relaxation (10 atoms, 6×6×6 k-mesh, 6 steps): 10 s on 16 vCPUs (AMD EPYC).", "r²SCAN single point with band energies, 2 runs (10 atoms, 320 k-points): 10 s (bands at 162 k-points) and 21 s (bands at 505 k-points) on 16 vCPUs (AMD EPYC).", "r²SCAN single point with band energies (10 atoms, 320 k-points, bands at 19 k-points): 8 s on 4 vCPUs (AMD EPYC).", "Together these used 49 vCPU-minutes."]}}